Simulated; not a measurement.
{"formula": "YMgNi4", "space_group": "F-43m", "property": "magnetic ground state among collinear orders", "method": {"name": "r²SCAN", "program": "dft", "known_error": "On metals of V to Ni other than oxides and halides in our tests, it told rightly whether a magnet has a net moment or is an antiferromagnet in 82 of 96, made strong magnets' net moments 14% too large on average, and gave moments to 13 of 22 that have no magnetic order."}, "notes": ["The moments are spins alone, and a site's is that within a sphere whose radius is about 0.4 of its atom's shortest bond.", "Moments that are too large can reverse the polarisation's sign, as they do in iron.", "In our tests r²SCAN made most magnetic metals' net moments too large, a few by over half. A weak moment can be several times too large, and even a large one may not be real."], "caution": "Some of these results are doubtful; see the notes after them.", "values": {"magnetic_order": "ferromagnetic", "kind_of_order_is_decided_in_this_method": false, "net_moment_μB_per_formula_unit": 0.47, "magnetisation_T": 0.066, "site_moments_μB": {"Y": -0.04, "Ni": 0.16}, "spin_polarisation_at_fermi_level_percent": -27, "list_of_orders": [{"order": "parallel spins", "energy_meV_per_magnetic_atom": 0}, {"order": "no moments", "energy_meV_per_magnetic_atom": 4.8}]}, "structure": {"cell": {"a": 6.943}, "sites": [["Y", "4a", 0, 0, 0], ["Mg", "4c", 0.25, 0.25, 0.25], ["Ni", "16e", 0.6236, 0.6236, 0.6236]], "relaxed_in": "r²SCAN", "starting_structure": "a calculated one from the Materials Project"}, "ground_state": {"method": "r²SCAN", "program": "dft", "energy_above_hull_meV_per_atom": 0}, "notes_on_the_results": {"notes": ["By their coarse meshes of k-points, the list's energies can be several meV off.", "The polarisation is averaged over about 0.1 eV, and is negative since it favours the minority spin.", "The magnetic order is undecided, since the lowest states are too close to rank with confidence. One of them has no moments, and the values are for another. DFT often gives a metal weak moments that the real one lacks, so this one's may not be real.", "This is the lowest state found from eight collinear starts. The list's distances and energies, per Ni, are from rougher runs with fewer k-points, on the structure relaxed from parallel spins. With the full k-points, and relaxed only where that promised a gain, the best other state lies 0.6 meV per Ni higher."]}}